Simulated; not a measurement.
{"material": "amorphous Ge₂₅Sb₂₀Si₇Te₄₈", "nominal_atomic_percent": {"Ge": 25.0, "Sb": 20.0, "Si": 7.0, "Te": 48.0}, "how_its_cells_were_made": "A learned potential (a NEP) cooled 6 melts of about 100 atoms (starting temperature 1200 K) at 0.7 K/ps, under 0.3 GPa, and another, PET-MAD, annealed them. VASP, in r²SCAN+rVV10 without spin, then relaxed each glass's atoms and volume at 0 K. The melts were cooled under a load, which was chosen to bring six trial glasses near their measured densities. So fast a quench leaves more disorder than a real glass has, and the composition may really crystallise or unmix.", "cell": "Number 3 of 6. One cell's values scatter about the glass's.", "atoms_in_the_cell": {"Ge": 25, "Sb": 20, "Si": 7, "Te": 48}, "structure": {"method": "A learned potential's quench, last relaxed in r²SCAN+rVV10 by our DFT code.", "cubic_cell_side_angstrom": 14.865, "positions_angstrom": {"Ge": [[0.95, 9.31, 8.2], [9.64, 4.66, 11.17], [14.39, 6.73, 6.34], [11.9, 7.86, 1.02], [5.41, 0.57, 5.4], [13.33, 3.69, 3.06], [0.41, 6.33, 10.95], [8.36, 1.64, 9.44], [14.08, 8.22, 9.64], [13.96, 3.48, 8.68], [9.73, 2.95, 13.04], [8.08, 7.57, 3.4], [4.05, 4.82, 14.74], [3.5, 10.89, 12.77], [14.16, 4.44, 0.73], [5.22, 13.92, 3.37], [1.3, 11.82, 13.75], [5.74, 4.09, 3.37], [4.16, 2.8, 5.07], [6.26, 2.73, 10.24], [1.67, 3.26, 5.95], [14.0, 5.79, 4.14], [2.02, 12.33, 4.84], [8.86, 0.28, 7.41], [3.32, 13.89, 1.74]], "Sb": [[7.76, 10.06, 4.32], [11.07, 12.08, 14.0], [0.22, 1.98, 11.76], [12.0, 3.05, 6.85], [10.67, 10.53, 8.97], [9.76, 13.44, 4.03], [1.03, 5.14, 7.88], [5.24, 13.32, 7.21], [3.77, 2.45, 9.22], [7.15, 3.71, 14.08], [3.73, 0.76, 14.65], [3.19, 7.09, 5.62], [6.2, 7.05, 8.78], [9.52, 4.68, 2.2], [9.13, 0.6, 11.8], [0.17, 10.39, 4.24], [6.91, 10.66, 1.55], [4.49, 8.32, 13.04], [12.09, 14.35, 2.37], [6.67, 11.96, 10.47]], "Si": [[12.82, 10.17, 10.41], [1.02, 8.56, 5.94], [3.14, 9.24, 9.12], [4.98, 5.92, 1.94], [0.21, 11.58, 7.98], [9.42, 8.38, 9.72], [11.69, 1.61, 13.72]], "Te": [[1.48, 14.49, 3.47], [7.14, 2.41, 1.8], [7.16, 8.94, 10.76], [7.01, 5.14, 11.2], [4.57, 11.6, 4.45], [10.72, 7.12, 3.4], [12.36, 9.71, 12.85], [11.66, 5.28, 0.06], [13.93, 1.82, 14.83], [12.36, 7.24, 7.88], [0.14, 7.86, 13.19], [0.4, 1.25, 8.95], [11.49, 0.27, 7.11], [5.22, 14.6, 9.77], [7.11, 7.05, 0.96], [10.64, 7.04, 11.56], [10.95, 2.68, 3.45], [14.25, 2.08, 5.02], [6.29, 1.45, 12.58], [1.68, 5.05, 3.91], [13.28, 11.43, 6.19], [5.07, 4.19, 7.21], [3.45, 7.22, 10.64], [3.49, 11.47, 10.17], [1.81, 13.4, 7.22], [7.49, 13.41, 2.03], [8.75, 7.31, 7.54], [14.29, 7.61, 2.3], [8.01, 12.67, 7.14], [10.2, 0.14, 0.37], [9.58, 12.24, 10.94], [4.83, 9.21, 7.22], [2.86, 11.43, 1.08], [9.69, 3.79, 8.67], [10.43, 10.76, 3.75], [7.68, 5.32, 4.73], [2.05, 14.3, 12.82], [14.13, 12.34, 10.2], [2.44, 7.12, 14.68], [5.82, 12.13, 13.21], [2.66, 3.62, 11.58], [13.25, 4.27, 11.11], [2.52, 2.93, 1.15], [9.18, 10.04, 14.85], [12.1, 0.34, 11.6], [4.32, 8.07, 3.23], [13.06, 11.98, 1.19], [7.87, 1.46, 5.3]]}}, "density": {"method": "The volume that VASP's r²SCAN+rVV10 gave after the learned potential's quench.", "known_error": "It was about 4% under the measured density in 32 chalcogenide glasses and films.", "g_per_cm3": 5.34}, "thermal_conductivity": {"method": "Calculated by the harmonic theory of Allen and Feldman, in r²SCAN+rVV10 without spin, by our plane-wave PAW DFT code. That relaxed the cell's atoms again at its volume, to 0.003 eV/Å, and found its force constants by perturbation theory, at 300 eV and Γ. They were interpolated to 4×4×4 wavevectors, with the long-ranged forces of the Born charges. A mode's diffusivity sums its couplings to the others by the heat flux, and we gave that sum's delta function a Gaussian's standard deviation of 0.32 meV, which is four spacings of the lower half of the modes. The modes have Bose–Einstein statistics, and the structure is frozen at every temperature. Anharmonicity, the long free paths of sound waves, any electrons' heat and a film's interfaces are left out.", "known_error": "It usually reads low, and it failed its check on changes. For about 35 chalcogenide glasses and films at room temperature, it gave a median of about 0.75 of the measured value, and 0.6 to 1.15 for eight in ten. Most bulk selenides read about 0.7, as did Ge₂Sb₂Te₅, the best-measured film, while one laboratory's films and two Te-rich glasses mostly read high. It followed the changes among bulk Ge–Ga–Se glasses, but among like tellurides it did worse than assuming none. Other temperatures are unchecked, and many such glasses soften or crystallise below 600 K.", "at_300_k_w_per_m_k": 0.141, "along_x_y_and_z_at_300_k_w_per_m_k": [0.144, 0.14, 0.139], "by_temperature_w_per_m_k": {"100 K": 0.131, "150 K": 0.137, "200 K": 0.139, "250 K": 0.14, "300 K": 0.141, "400 K": 0.141, "500 K": 0.141, "600 K": 0.142}}, "dielectric_response": {"method": "Perturbation theory in r²SCAN+rVV10 by our DFT code, on one shifted k-point, with the ions' part from the harmonic modes at Γ. One soft mode can dominate that part in a cell.", "known_error": "These weren't checked against measurements, and defect levels in a quenched cell's gap can inflate them. In 99 chalcogenide cells the electronic constant was a median 6% above that of a method in VASP, and the static one 9%. In this cell, the program warned that the k-points may be too few for this response.", "electronic_dielectric_constant": 18.7, "static_dielectric_constant": 35.1, "mean_born_charges_e": {"Ge": 1.36, "Sb": 2.43, "Si": 1.28, "Te": -1.91}}, "run_times": ["r²SCAN+rVV10 relaxation, perturbation theory with a field and Allen–Feldman sums in our DFT code (100 atoms): 766 s on 16 vCPUs (AMD EPYC)."]}